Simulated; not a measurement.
{"property": "charge levels of a point defect", "host": "diamond", "formula": "C", "space_group": "Fd-3m", "defect": "S on a site of C", "symbol": "S_C", "method": "The defects' values and the gaps are calculated by DFT, and not measured. The main ones are the hybrid HSE06's, with r²SCAN's beside them where those were obtained. The program is the DFT code, a plane-wave PAW code, at 420 eV, with one mean-value k-point in each supercell. In every functional the cell is held at r²SCAN's lattice, and the host's sites and the distances between them are r²SCAN's. At each charge r²SCAN relaxed many starts in the small cell (sites, bonds made or broken, spins and random moves), and the best of those in the main cell. HSE06 then relaxed the best few at the charges that might be stable, with further starts where a carrier might settle on one atom. In the main cell the lowest states' energies add r²SCAN's change from that k-point to a 2×2×2 mesh. Charged cells have Kumagai and Oba's correction (Phys. Rev. B 89, 195205), by our own code, with the static permittivity. Band edges are the perfect crystal's in the same functional, a hybrid's from a coarse mesh plus r²SCAN's change to a fine one, and they aren't shifted to the measured gap. As a check of the size, r²SCAN's lowest structures were relaxed again in the large cell. There is no spin–orbit coupling, dispersion term or vibrational energy. Each run's spin is collinear and fixed. Open shells with no net spin were tried only on dangling bonds in a covalent crystal, or where some moments had turned over by themselves. Holes on separate anions were mostly tried only with parallel spins, so their net spin is undecided.", "known_error": "Against 60 measured levels of pairs, most of them in Si and none a deep one in an oxide, this method's HSE06 missed by 0.09 eV on average and by at most 0.42, so close levels or spins may be in the wrong order, and 14 of the 60 came out metastable or at or beyond a band's edge. Against 18 measured binding energies HSE06 missed by 0.21 eV on average and by at most 0.74, nearly always binding too strongly. Other functionals' values weren't checked against measurements. Levels in wide-gap oxides and nitrides are probably less sure, since they move with the share of exact exchange. The large cell moved about 95% of r²SCAN's levels and bindings by 0.09 eV or less, though it tends to move a layered host's further. Searching 61 defects again, with three times the random moves, found a lower state in HSE06 for 5 of them, by 0.2 to 0.5 eV, and at 7 of 183 stable charges.", "definitions": "Each charge has the lowest sites, shape and spin that were found for it, so a level may join states on unlike sites. Levels are thermodynamic. Stable charges, structures and unlabelled values are HSE06's. A level at or just beyond an edge is of a localised state, and may lie inside the real gap, above all where HSE06's is too narrow. Another functional's values are for the same charges, from its own valence band, and may lie outside its own gap. They're left out where no such state was obtained in it, or its lowest isn't counted. A state isn't counted if a carrier has over 30% of its weight spread on the far half of the atoms, so shallow, hydrogen-like levels are missing, and such a donor or acceptor shows as charged across the gap. Nor is one in which the host breaks down at an extreme charge, by joining its anions with more holes than the parts bring or by further atoms leaving their sites, though most that have a milder charge's shape do count, as do most pairs with v_O at +2. Such states weren't searched in full. A state's energy is its cell's less the perfect cell's, with its electrons exchanged at the valence band's top and no reservoir for its atoms. Its nearest atoms are in Å from its middle. An atom's moment is the spin in its share of the cell, which can be a neighbour's dangling bond's. A small v is a vacancy.", "notes_with_values_in_HSE06_unless_they_name_another_method": [], "band_gap_eV": {"HSE06": 5.3, "r2SCAN": 4.36}, "stable_charges_in_HSE06": [2, 1, 0, -1], "charge_transition_levels": [{"transition": "(+2/+1)", "above_valence_band_eV": {"HSE06": 2.47, "r2SCAN": 1.88, "r2SCAN_in_the_large_cell": 1.86}, "below_conduction_band_in_HSE06_eV": 2.84}, {"transition": "(+1/0)", "above_valence_band_eV": {"HSE06": 3.76, "r2SCAN": 3.28, "r2SCAN_in_the_large_cell": 3.21}, "below_conduction_band_in_HSE06_eV": 1.54}, {"transition": "(0/-1)", "above_valence_band_eV": {"HSE06": 5.21, "r2SCAN": 4.43, "r2SCAN_in_the_large_cell": 4.38}, "below_conduction_band_in_HSE06_eV": 0.09}], "states": [{"method": "HSE06, with r²SCAN's change to the finer mesh in its energy", "charge": 2, "stable_for_fermi_levels_eV": [0.0, 2.47], "net_spin_μB": 0, "structure": "One S lies on a 4-fold site of C, with 4 C at 1.70 Å.", "energy_eV": {"HSE06": -646.824}, "of_which_Kumagai_Oba_correction_eV": 1.457, "nearest_atoms": ["S 0.00 0.00 0.00", "C -0.98 0.98 -0.98", "C 0.98 0.98 0.98", "C -0.98 -0.98 0.98", "C 0.98 -0.98 -0.98"]}, {"method": "HSE06, with r²SCAN's change to the finer mesh in its energy", "charge": 1, "stable_for_fermi_levels_eV": [2.47, 3.76], "net_spin_μB": 1, "structure": "One S lies on a 4-fold site of C, with 4 C at 1.69 to 1.82 Å. Its largest moments, in μB, are 0.37 on S and 0.15 on C.", "energy_eV": {"HSE06": -644.357}, "of_which_Kumagai_Oba_correction_eV": 0.415, "nearest_atoms": ["S 0.00 0.00 0.00", "C 0.90 -0.90 -1.11", "C -1.11 -0.90 0.90", "C 0.90 1.11 0.90", "C -1.05 1.05 -1.05"]}, {"method": "HSE06, with r²SCAN's change to the finer mesh in its energy", "charge": 0, "stable_for_fermi_levels_eV": [3.76, 5.21], "net_spin_μB": 0, "structure": "One S lies on a 4-fold site of C, with 4 C at 1.72 to 1.74 Å.", "energy_eV": {"HSE06": -640.592}, "of_which_Kumagai_Oba_correction_eV": 0, "nearest_atoms": ["S 0.00 0.00 0.00", "C -1.11 -1.11 0.69", "C 1.11 1.11 0.69", "C -0.95 0.95 -1.11", "C 0.95 -0.95 -1.11"], "next_state_found": {"method": "HSE06, with r²SCAN's change to the finer mesh in its energy", "higher_by_eV": {"HSE06": 0.18}, "net_spin_μB": 2, "structure": "One S lies on a 4-fold site of C, with 4 C at 1.69 to 1.81 Å. Its largest moments, in μB, are 0.69 on S, 0.17 on C, 0.17 on C, 0.17 on C and 0.10 on C."}}, {"method": "HSE06, with r²SCAN's change to the finer mesh in its energy", "charge": -1, "stable_for_fermi_levels_eV": [5.21, 5.3], "net_spin_μB": 1, "structure": "One S lies on a 4-fold site of C, with 4 C at 1.71 to 1.86 Å. Its largest moments, in μB, are 0.30 on S and 0.18 on C.", "energy_eV": {"HSE06": -635.38}, "of_which_Kumagai_Oba_correction_eV": 0.191, "nearest_atoms": ["S 0.00 0.00 0.00", "C 1.12 0.65 1.12", "C -1.12 0.64 -1.12", "C 0.92 -1.20 -0.92", "C -0.97 -1.26 0.97"]}, {"method": "HSE06, with r²SCAN's change to the finer mesh in its energy", "charge": -2, "stable_for_fermi_levels_eV": null, "net_spin_μB": 0, "structure": "One S lies 0.34 Å from a 4-fold site of C, with 4 C at 1.71 to 2.08 Å.", "energy_eV": {"HSE06": -629.331}, "of_which_Kumagai_Oba_correction_eV": 0.945}], "search": {"charges_tried": [-2, -1, 0, 1, 2, 3, 4], "r2SCAN_relaxations_in_the_small_cell": 312, "r2SCAN_relaxations_in_the_main_cell": 14, "HSE06_relaxations": 8}, "host_crystal": {"lattice": "relaxed in r²SCAN", "primitive_cell_Å": ["0.0000 1.7800 -1.7800", "-1.7800 -1.7800 0.0000", "0.0000 1.7800 1.7800"], "atoms_Å": ["C -1.3350 0.4450 -1.3350", "C -0.4450 1.3350 1.3350"], "static_permittivity_in_r2SCAN_xx_yy_zz": [5.8, 5.8, 5.8], "supercells": {"small": {"atoms": 96, "nearest_image_Å": 8.7}, "main": {"atoms": 216, "nearest_image_Å": 10.7, "matrix": [[-3, 0, 3], [-3, 0, -3], [-3, -6, -3]], "k_point": [0.23, -0.23, -0.25]}, "large": {"atoms": 512, "nearest_image_Å": 14.2}}}, "run_times": ["search of many r²SCAN relaxations, four at a time, in the small cell, 7 runs (96 atoms): 158 to 822 s each on 16 vCPUs (AMD EPYC).", "r²SCAN relaxation, in the main cell, 15 runs: 29 to 163 s each on 8 vCPUs (AMD EPYC).", "HSE06 band edges, in the primitive cell (2 atoms): 8 s on 32 vCPUs (AMD EPYC).", "r²SCAN band edges, in the primitive cell, 2 runs (2 atoms): 6 to 27 s each on 32 vCPUs (AMD EPYC).", "HSE06 relaxation, in the main cell, 9 runs: 4 to 16 s each on one H100.", "r²SCAN single point, in the main cell on 2×2×2 k-points, 15 runs: 35 to 88 s each on 16 vCPUs (AMD EPYC).", "r²SCAN single point, in the main cell, 7 runs: 21 to 51 s each on 8 vCPUs (AMD EPYC).", "r²SCAN relaxation, in the large cell: 44 s on 32 vCPUs (AMD EPYC).", "r²SCAN relaxation, in the large cell, 5 runs: 5 to 12 s each on one H100."]}